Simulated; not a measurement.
{"formula": "La5Pd2Bi", "space_group": "I4/mcm", "property": "electric field gradients and quadrupole couplings", "method": {"name": "r²SCAN", "program": "our DFT code", "known_error": "In our tests on 74 crystals, none a known magnet or with a U, 83 quadrupole couplings lay typically 10% from the measured ones, but small ones can be far off, and in four salts with nearly degenerate d orbitals Fe's Mössbauer splittings were mostly 1.6 to 3 times too large."}, "notes": ["The gradients are for atoms at rest. Vzz is the tensor's principal value of largest size. A coupling is the size of eQVzz/h, for the isotope's tabulated quadrupole moment Q (Stone, IAEA, INDC(NDS)-0833, 2021, and for Bi arXiv:2503.19488). A site's number counts its element's sites in the structure's order. The gradients are calculated with harder PAW data than usual, which can change the gradients at elements other than Bi by about a tenth.", "Spin–orbit coupling is left out, which can move the gradients at and beside Bi. In our tests it moved some heavy elements' by next to nothing, and Bi's in Bi₂Se₃ by over half.", "The gradient at Pd is what is left of large parts that cancel. In our repeats of gradients over 0.3 × 10²¹ V/m² that passed our other checks, our DFT code's and VASP's sizes differed by over a quarter at 3 of 36 sites of Pd and 12 of 55 of Pt.", "The gradients are those of the magnetic state, whose order, uneven filling of the orbitals or slight distortion can give a site a gradient or an asymmetry that the structure's symmetry forbids. Where it makes a site's atoms differ, the largest is given. An NQR line leaves out the hyperfine field of that order, which would split it."], "caution": "Some of these results are doubtful; see the notes after them.", "values": {"sites": {"La1": {"Vzz_1e21_V_per_m2": 0.98, "asymmetry": 0.0, "isotope": "139La", "quadrupole_coupling_size_MHz": 4.87, "highest_NQR_line_MHz": 1.04}, "La2": {"Vzz_1e21_V_per_m2": 4.09, "asymmetry": 0.28, "isotope": "139La", "quadrupole_coupling_size_MHz": 20.4, "highest_NQR_line_MHz": 4.34}, "Pd": {"Vzz_1e21_V_per_m2": -2.68, "asymmetry": 0.53, "isotope": "105Pd", "quadrupole_coupling_size_MHz": 42.8, "highest_NQR_line_MHz": 12.2}, "Bi": {"Vzz_1e21_V_per_m2": -3.68, "asymmetry": 0.0, "Vzz_axis": "along c (towards a neighbouring La)", "isotope": "209Bi", "quadrupole_coupling_size_MHz": 37.6, "highest_NQR_line_MHz": 6.26}}}, "structure": {"cell": {"a": 8.322, "c": 14.078}, "sites": [["La", "4c", 0, 0, 0], ["La", "16l", 0.1535, 0.6535, 0.1394], ["Pd", "8h", 0.3598, 0.8598, 0], ["Bi", "4a", 0, 0, 0.25]], "relaxed_in": "r²SCAN", "starting_structure": "a calculated one from the Alexandria database"}, "ground_state": {"method": "r²SCAN", "program": "our DFT code", "energy_above_hull_meV_per_atom": 42, "magnetic_order": "ferromagnetic"}, "notes_on_the_results": {"notes": ["By Löwdin's projections, Bi's p orbital along the axis of Vzz holds 1.26 electrons, and the two across it 1.26 each on average. These counts move charge from anions to cations, so they compare only between sites with like neighbours, and to about 0.03 electron. In our tests an imbalance of under 0.2 electron followed the gradient poorly.", "At La1, La2 and Pd, a coarser mesh of k-points may change the gradient by up to a quarter, or by 0.04 × 10²¹ V/m² where it is small.", "The remaining notes are on the crystal's structure and ground state.", "DFT often gives a metal weak moments that the real one lacks, so this one's may not be real."]}, "run_times": {"this_property": ["Our DFT code, r²SCAN single point with electric field gradients, 2 runs (16 atoms, spin-polarised, 800 eV cutoff): 99 s (200 k-points) and 16 min (432 k-points) on 16 vCPUs.", "Our DFT code, r²SCAN single point, 2 runs (16 atoms, 200 k-points, spin-polarised): 55 to 64 s each on 16 vCPUs (AMD EPYC).", "Together these used 5.2 vCPU-hours."]}}